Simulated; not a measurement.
{"formula": "CuInTiS3", "space_group": "P2_1/m", "property": "effective masses", "method": {"name": "r²SCAN without spin–orbit coupling or phonons, as the bare bands' conductivity masses, averaged over each edge's carriers at 300 K", "program": "The DFT code and BoltzTraP2 26.3.1"}, "notes": ["A carrier's mass is the harmonic mean over directions.", "The distance to the next band is the least at one k-point, among the states within 0.1 eV of the edge.", "Coordinates of k are in the reciprocal axes of the conventional cell.", "The remaining notes are on the crystal's structure and ground state.", "r²SCAN puts Cu's and Ag's filled d levels too high, so such a compound's gap is typically 0.6 to 1.1 eV too narrow, and can close."], "caution": "Some of these results are doubtful; see the notes after them.", "structure": {"cell": {"a": 8.117, "b": 3.584, "c": 8.961, "beta": 111.57}, "sites": [["Cu", "2e", 0.0785, 0.25, 0.1064], ["In", "2e", 0.2408, 0.25, 0.7472], ["Ti", "2e", 0.6917, 0.25, 0.6632], ["S", "2e", 0.1154, 0.25, 0.3687], ["S", "2e", 0.5312, 0.25, 0.3618], ["S", "2e", 0.7705, 0.25, 0.9441]], "relaxed_in": "r²SCAN", "starting_structure": "a calculated one from the Alexandria database"}, "values": {"electron_mass_mₑ": 1.1, "electron_masses_by_direction_mₑ": {"along b": 0.62, "at 11° from [10−1]": 1.1, "at 5° from [101]": 6.6}, "electron_density_of_states_mass_mₑ": 1.5, "effective_density_of_conduction_states_at_300_K_per_cm3": 4.8e+19, "conduction_bottom_at": "zone-boundary point k = (0.5, 0, 0)", "distance_to_the_next_conduction_band_eV": 0.1, "hole_mass_mₑ": 0.62, "hole_masses_by_direction_mₑ": {"at 9° from a": 0.39, "at 9° from the normal to the ab plane": 0.7, "along b": 1.3}, "hole_density_of_states_mass_mₑ": 0.89, "effective_density_of_valence_states_at_300_K_per_cm3": 2.1e+19, "valence_top_at": "zone-boundary point k = (0.5, 0, −0.5)", "distance_to_the_next_valence_band_eV": 0.09}, "ground_state": {"method": "r²SCAN", "program": "dft", "energy_above_hull_meV_per_atom": 89, "magnetic_order": "none"}, "notes_on_the_results": {"notes": ["The gap of these bands, 0.15 eV, is well under HSE06's with spin–orbit coupling, 0.53, so their edges may be other states than the real ones, or have other shapes."], "on_the_method": {"known_error": "These bands' gap is far from HSE06's, which our tests don't cover, and a light band's mass can then be off by a factor of two or more."}}, "run_times": {"this_property": ["r²SCAN single point with band energies, 5 runs (12 atoms, 100 k-points): from 11 s (bands at 72 k-points) to 16 s (bands at 255 k-points) on 16 vCPUs (AMD EPYC), summing to 66 s.", "r²SCAN single point with band energies, 2 runs (12 atoms, 100 k-points): 15 s (bands at 1 k-point) and 22 s (bands at 27 k-points) on 4 vCPUs (AMD EPYC).", "BoltzTraP2, band interpolation and Boltzmann transport (12 atoms, 4 bands, 519 irreducible k-points): 26 s on 4 vCPUs (AMD EPYC).", "Together these used 22 vCPU-minutes."]}}